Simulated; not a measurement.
{"formula": "Hf3Ni4As4", "space_group": "I-42m", "property": "band gap", "method": {"name": "HSE06, without phonons or spin–orbit coupling, but for the values that name the coupling", "program": "dft", "known_error": "In our tests on eight compounds of Cr, Fe, Co or Ni without moments, HSE06's gap was always wider than the measured one, by 0.5 to 2.3 eV, about as much as it lay above plain r²SCAN's."}, "notes": ["HSE06's band edges were sought on its k-mesh, at points where the ground state's bands lie at or near their edges, and where its own levels pointed to a narrower gap. So a place that symmetry doesn't fix is usually taken from those bands, and is only rough.", "The change that spin–orbit coupling makes to the gap is from HSE06 made self-consistent with it.", "Coordinates of k are in the reciprocal axes of the conventional cell."], "caution": "The crystal's structure or ground state is in some doubt; see the notes after the results.", "structure": {"cell": {"a": 5.755, "c": 11.381}, "sites": [["Hf", "2a", 0, 0, 0], ["Hf", "4d", 0, 0.5, 0.25], ["Ni", "8i", 0.2494, 0.2494, 0.375], ["As", "4c", 0, 0.5, 0], ["As", "4e", 0, 0, 0.2559]], "relaxed_in": "r²SCAN", "starting_structure": "a calculated one from the Open Quantum Materials Database"}, "values": {"band_gap_eV": 0.76, "gap_type": "indirect", "valence_top_at": "Γ", "conduction_bottom_at": "zone-boundary point k = (0, 0, 1)", "least_direct_gap_eV": 1.18, "least_direct_gap_at": "near k = (0.1, 0.1, 0)", "band_gap_with_spin_orbit_eV": 0.76, "least_direct_gap_with_spin_orbit_eV": 1.14}, "ground_state": {"method": "r²SCAN", "program": "dft", "energy_above_hull_meV_per_atom": 31, "band_gap_eV": 0.61, "band_gap_with_spin_orbit_eV": 0.6, "magnetic_order": "none"}, "notes_on_the_results": {"notes": ["The remaining notes are on the crystal's structure and ground state.", "Another structure of this formula, one from OQMD in space group Pm, lies 25 meV per atom below the crystal."]}, "run_times": {"this_property": ["HSE06 single point with band energies, 2 runs (11 atoms): 13 s (16 k-points, bands at 1 k-point) and 42 s (75 k-points, bands at 9 k-points) on 16 vCPUs (AMD EPYC).", "HSE06+SOC single point with band energies (11 atoms, 16 k-points, bands at 1 k-point): 87 s on 16 vCPUs (AMD EPYC).", "Together these used 38 vCPU-minutes."]}}